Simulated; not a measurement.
{"formula": "Cu3MgV4O14", "space_group": "P1", "property": "relaxed structure and formation energy", "method": {"name": "r²SCAN", "program": "dft", "known_error": "On oxides and halides in our tests, it missed measured formation enthalpies by 0.07 eV per atom and volumes by 1% on average. Its competing phases and elements may have used any of our builds. Put on one zero, their energies agreed within 0.13 meV per atom in nine of ten, but about one magnetic run in fifty ended in another state."}, "notes": ["A learned potential took the relaxation's first steps, and DFT finished it. No distortion of lower symmetry was looked for, except any that an order of spins or orbitals brings, so the crystal may be unstable against one.", "The hull is built from a list of measured and predicted phases of these elements, in the same method. Most of those were relaxed by a learned potential and then loosely by DFT, which in a few left the potential's cell as it was.", "In our tests the cohesive energies of 22 transition metals missed by 0.4 eV per atom on average, and a compound carries its elements' errors in proportion.", "A label such as Cu1 counts that element's sites, in the structure's order.", "The formation energy is relative to fcc Cu, hcp Mg, bcc V and O₂ molecules.", "Our list of phases has no other structure of this formula, so none was compared.", "The relaxed crystal is itself among the listed phases, one from the Materials Project.", "r²SCAN can choose the wrong magnetic order, or give one to a crystal that really has none."], "caution": "Some of these results are doubtful; see the notes after them.", "values": {"formation_energy_eV_per_atom": -2.107, "energy_above_hull_meV_per_atom": 4, "cohesive_energy_eV_per_atom": 5.37, "band_gap_eV": 1.35, "gap_is_direct": false, "least_direct_gap_eV": 1.42, "density_g_per_cm3": 3.64, "volume_Å3_per_atom": 13.32, "magnetic_order": "ferrimagnetic", "kind_of_order_is_decided_in_this_method": true, "net_moment_μB_per_formula_unit": 1.0, "dimensions_of_bonding": 3, "is_polar": true, "nearest_neighbours_Å": {"V–O": 1.64, "Cu–O": 1.89, "Mg–O": 1.99}, "neighbours": {"Cu1, Cu2 and Cu3": "5 O (4 at 1.89 to 1.97 and 1 at 2.25 to 2.32 Å)", "Mg": "5 O at 1.99 to 2.04 Å", "V1, V2, V3 and V4": "4 O at 1.64 to 1.78 Å [VO₄ tetrahedron]", "O1, O3 and O10": "1 V at 1.66 Å and 1 Cu at 1.89 to 1.91 Å (V–O–Cu 159 to 161°)", "O2, O12 and O13": "1 V at 1.72 to 1.74 Å, 1 Cu at 1.94 to 1.97 Å and 1 Mg at 2.01 to 2.04 Å", "O4 and O7": "2 V at 1.76 to 1.78 Å (132 to 139° apart)", "O5 and O6": "1 V at 1.74 to 1.75 Å and 2 Cu at 1.93 to 1.97 Å", "O8": "1 V at 1.64 Å and 1 Mg at 1.99 Å", "O9": "1 V at 1.67 Å, 1 Mg at 2.02 Å and 1 Cu at 2.25 Å", "O11 and O14": "1 V at 1.69 to 1.70 Å and 2 Cu (1 at 1.92 and 1 at 2.28 to 2.32 Å)"}, "shortest_distances_of_other_pairs_Å": {"Cu–Cu": 2.99, "Cu–Mg": 3.01, "Cu–V": 3.18, "V–V": 3.25, "Mg–V": 3.3}, "lowest_mixture_of_other_formulas": [{"formula": "Cu2V2O7", "space_group": "C2/c", "share_of_atoms": 0.75, "formation_energy_eV_per_atom": -1.888, "structure_is_from": "the Materials Project"}, {"formula": "Mg2V2O7", "space_group": "P2_1/c", "share_of_atoms": 0.25, "formation_energy_eV_per_atom": -2.782, "structure_is_from": "the Materials Project"}], "energy_above_that_mixture_meV_per_atom": 4}, "structure": {"cell": {"a": 5.527, "b": 5.597, "c": 10.099, "alpha": 104.09, "beta": 103.53, "gamma": 92.44}, "sites": [["Cu", "1a", 0, 0, 0], ["Cu", "1a", 0.15, 0.8525, 0.5014], ["Cu", "1a", 0.6239, 0.6094, 0.5285], ["Mg", "1a", 0.7969, 0.4965, 0.0368], ["V", "1a", 0.3793, 0.7779, 0.225], ["V", "1a", 0.3805, 0.6789, 0.7998], ["V", "1a", 0.8403, 0.2293, 0.3022], ["V", "1a", 0.9393, 0.2286, 0.7272], ["O", "1a", 0.0335, 0.0627, 0.3846], ["O", "1a", 0.0856, 0.7641, 0.1162], ["O", "1a", 0.1998, 0.8654, 0.8763], ["O", "1a", 0.2519, 0.3666, 0.7684], ["O", "1a", 0.3759, 0.7174, 0.3856], ["O", "1a", 0.3906, 0.7378, 0.6382], ["O", "1a", 0.5308, 0.077, 0.2566], ["O", "1a", 0.5354, 0.5737, 0.1427], ["O", "1a", 0.6651, 0.7148, 0.9097], ["O", "1a", 0.7506, 0.4035, 0.6487], ["O", "1a", 0.8476, 0.5146, 0.4099], ["O", "1a", 0.8651, 0.2198, 0.8845], ["O", "1a", 0.9222, 0.2493, 0.1499], ["O", "1a", 0.9178, 0.9437, 0.6154]], "relaxed_in": "r²SCAN", "before_relaxation": {"source": "a calculated one from the Materials Project", "space_group": "P1", "cell": {"a": 5.634, "b": 5.689, "c": 10.265, "alpha": 104.01, "beta": 103.42, "gamma": 92.21}, "sites": [["Cu", "1a", 0, 0, 0], ["Cu", "1a", 0.153, 0.8581, 0.5021], ["Cu", "1a", 0.6213, 0.6119, 0.528], ["Mg", "1a", 0.7959, 0.497, 0.0369], ["V", "1a", 0.3776, 0.7838, 0.2265], ["V", "1a", 0.3831, 0.688, 0.8006], ["V", "1a", 0.8361, 0.232, 0.303], ["V", "1a", 0.9346, 0.232, 0.7265], ["O", "1a", 0.0321, 0.0647, 0.385], ["O", "1a", 0.0841, 0.7626, 0.115], ["O", "1a", 0.2144, 0.8847, 0.8836], ["O", "1a", 0.2411, 0.381, 0.7665], ["O", "1a", 0.3732, 0.7183, 0.3863], ["O", "1a", 0.3953, 0.7495, 0.6392], ["O", "1a", 0.5262, 0.0852, 0.2628], ["O", "1a", 0.542, 0.5842, 0.1455], ["O", "1a", 0.6688, 0.7079, 0.9071], ["O", "1a", 0.7374, 0.3999, 0.645], ["O", "1a", 0.8456, 0.5201, 0.4104], ["O", "1a", 0.8631, 0.2192, 0.8848], ["O", "1a", 0.9101, 0.2455, 0.1468], ["O", "1a", 0.9233, 0.9453, 0.6166]]}}, "notes_on_the_results": {"notes": ["Through its 5 O, Cu1 shares edges with 2 Mg, and corners with 5 V. Through their 5 O, Cu2 and Cu3 each share edges with 2 Cu, and corners with 5 V. Through its 5 O, Mg shares edges with 2 Cu, and corners with 5 V. Through its 4 O, V1 shares corners with 3 Cu, 2 Mg and 1 V (V–O–V 139°). Through their 4 O, V2 to V4 each share corners with 4 Cu, 1 Mg and 1 V (V–O–V 132 to 139°).", "The band gap is indirect, from the zone-boundary point k = (0.5, 0.5, −0.5) to a point near k = (0.13, 0.13, −0.51). Both edges of the gap belong to the minority spin. The least direct gap within one spin lies at a point near k = (0.1, 0.09, −0.49). Here k is in the reciprocal axes of the conventional cell.", "Without a U, the gap in r²SCAN of a compound with moments on an open d shell can be several times too narrow."]}, "run_times": {"relaxation_and_ground_state": ["The learned potential PET-OMat, first guess at the structure, which DFT may not use (22 atoms): 14 s on 4 vCPUs (Intel Xeon).", "r²SCAN single point, 2 runs (22 atoms, 36 k-points): 26 s (light settings) and 3.3 min (spin-polarised) on 4 vCPUs (AMD EPYC).", "r²SCAN single point, 39 runs (spin-polarised): from 12 s (22 atoms, 36 k-points, light settings) to 50 s (22 atoms, 192 k-points) on 16 vCPUs, summing to 18 min.", "r²SCAN single point, 2 runs (spin-polarised): 5 s (22 atoms, 168 k-points) and 7 s (44 atoms, 96 k-points) on one H100 GPU.", "r²SCAN relaxation (22 atoms, 36 k-points, spin-polarised, 7 steps): 5 s on one H100 GPU.", "r²SCAN relaxation, 3 runs (spin-polarised): from 27 s (22 atoms, 36 k-points, 5 steps) to 80 s (44 atoms, 18 k-points, 6 steps) on 16 vCPUs (AMD EPYC), summing to 2.3 min.", "r²SCAN single point with band energies, 3 runs (22 atoms, 192 k-points, spin-polarised): from 73 s (bands at 47 k-points) to 2.0 min (bands at 160 k-points) on 16 vCPUs (AMD EPYC), summing to 4.6 min.", "Together these used 6.9 vCPU-hours and 17 s of an H100."]}}